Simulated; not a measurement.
{"fragment": "SiH3SiH2", "formula": "Si2H5", "covered_by": "F*, 18 in the cell, or 14.5 a nm²", "face": "tetragonal WSi₂(112)", "about": "Part of a network of reactions for the thermal atomic layer deposition of WSi2 on itself. The slab was cut from the crystal at rev-vdW-DF2's lattice (a = 3.226, c = 7.858 Å), and is 8.4 Å thick, with its lowest 57% of atoms held and Si outermost. In rev-vdW-DF2 it had the lowest surface energy of 19 endings of 9 low-index faces that aren't polar, each in its smallest cell, at chemical potentials midway between those of the film's equilibria with its two neighbouring solids. In rev-vdW-DF2's tests of this slab with Cl, CO and an adatom, a finer k-mesh than the energies' moved an energy of adsorption by up to 0.005 eV (0.3%), a wider cell (where the site was the same) by 0.04 eV (2.4%), and more held layers by 0.09 eV (5.5%), where the percentages are of those energies' mean size. Its outer atoms shift off their symmetric places, in patterns that lie within 0.02 eV a cell of one another. The film is taken to be this form of the crystal, though it may grow in another, or be amorphous.", "method": "Plane-wave PAW DFT in our DFT code. rev-vdW-DF2 made the structures and vibrations, from starts that learned potentials proposed, and r²SCAN+rVV10, optB88-vdW and RPBE are single points on those structures. optB88-vdW is close kin to rev-vdW-DF2, so their agreement shows little. RPBE has no dispersion, so it binds large fragments too weakly, to the slab and to each other. A star marks what is adsorbed. Energies are electronic, with no zero-point energy unless they say so. PET-MAD ran with D3 dispersion. The slab is W24Si60, with its lowest 48 atoms held, in a cell of 1.24 nm² by 27.5 Å, with a dipole correction. Its k-mesh is 2×2 shifted for structures and 3×3 for energies, which are extrapolated from a Gaussian smearing of 0.2 eV. Each energy had a search for lower electronic states. rev-vdW-DF2's also tested for a magnet, and the other methods have spin only where it found one. In a bond or a structure the slab's atoms are marked (s) and the layer's (l), and z is from the slab's highest atom under the layer alone. Atoms count as bonded within 1.22 times the sum of their covalent radii plus 0.1 Å, and hollows of different stacking aren't told apart. Wavenumbers are with the slab held still, so by the reduced mass the stretch of a bond to one of its atoms is too low, by up to about half where that atom is much the lighter. The layer is held still too, so the stretch of a heavy atom's bond to one of its light atoms can be several times too low. The layer's copies are spectators, and whatever the equation names is added to them. Every structure has that same count, which stay whole on the slab but are arranged anew, and its energy is taken against the layer alone, as its own search arranged it, which needn't be the lowest way. What is added can squeeze the spectators into the rest of a small cell, which can cost more than on a wide face at this coverage. Only a metal atom that is added, bare or in a complex, may bond to spectators, and not if one of its ligands is their like. Any other bond to one counts as another species, and so as another step. Whether such a layer would form, or last at a process's temperature, isn't tested here.", "the_layer_alone_in_rev-vdW-DF2": {"copies_by_their_bonds": {"F to 1 Si": 12, "F to 1 Si and 1 W": 4, "F to 2 Si": 2}, "it_rebuilds_the_face": "It moves atoms of the slab by up to about 1.5 Å."}, "known_errors": ["Against 9 binding energies of H, O and small molecules on Ru, Rh and Ir, derived from measurements, the mean absolute error was 0.33 eV (29% of the mean size) in rev-vdW-DF2, 0.49 (43%) in r²SCAN+rVV10, 0.33 (29%) in optB88-vdW and 0.29 (25%) in RPBE. In rev-vdW-DF2, all of them were too strong. RPBE's error is mostly that of NH₃ and two alkanes, which it binds too weakly or not at all. In rev-vdW-DF2, 7 differences between them of over 0.2 eV (0.61 on average) were 25% off, and 100% had the right sign. So rev-vdW-DF2 missed our pass mark (0.2 eV and 25%, with differences under 50% off and 85% right in sign). Trends between faces are barely tested. No measured case had a halogen, a precursor or a large ligand, or was on Mo or a compound.", "That check is of clean faces. Among spectators only two values were checked, water's binding among O on Ru and CO's barrier to burning among O on Rh (with 0.44 of a layer, against the measured 0.5), and the mean absolute error was 0.18 eV (20% of the mean size) in rev-vdW-DF2, 0.33 (37%) in r²SCAN+rVV10, 0.18 (21%) in optB88-vdW and 0.27 (30%) in RPBE. These are too few for a pass.", "A lower arrangement may exist. A fragment that is no step's reactant has seldom had such a start.", "Of 161 random states and tops on covered faces, a search twice as long from another seed found one lower by over 0.1 eV for 29 (18%), by 1.12 eV at most, and only a higher one for 25. It found one for 1 of the 2 that had none.", "In 14 random cases with no spin in the narrower cells, VASP's r²SCAN+rVV10 gave the saddles' heights over their two ends within 0.008 eV of this program's on average (1.0% of their mean size), and 0.04 eV at worst."], "search": "The learned potential PET-MAD relaxed 124 starts, and then 96 changes to the lowest. Some were set aside, as one of the slab's atoms left its site (12 starts); it bonded to a spectator (11 starts); a spectator rose out of contact with the slab (11 starts); it broke up (2 starts). Another learned potential relaxed the lowest again. DFT relaxed 3 of the proposed structures.", "reaction": "2 SiH4(g) → SiH3SiH2* + 1.5 H2(g)", "its_energy_eV": {"covered": {"rev-vdW-DF2": -0.46, "r²SCAN+rVV10": -0.51, "optB88-vdW": -0.45, "RPBE": 0.61, "range": "1.12 eV, 221% of their mean size (0.06 eV without RPBE)", "signs": "differ, but only by RPBE's"}, "clean": {"rev-vdW-DF2": -0.96, "r²SCAN+rVV10": -1.01, "optB88-vdW": -0.98, "RPBE": -0.41}}, "rise_from_the_clean_face_eV": {"rev-vdW-DF2": 0.5, "r²SCAN+rVV10": 0.5, "optB88-vdW": 0.52, "RPBE": 1.02, "range": "0.52 eV, 82% of their mean size (0.02 eV without RPBE)", "signs": "agree"}, "in_rev-vdW-DF2": {"bonded": "Si to 1 Si", "bonded_on_the_clean_face": "Si to 1 Si", "bonds_to_the_slab_Å": {"Si1–Si(s)": [2.4]}, "own_bonds_Å": {"Si1–H2": 1.5, "Si1–H3": 1.49, "Si1–Si4": 2.35, "Si4–H5": 1.49, "Si4–H6": 1.49, "Si4–H7": 1.49}, "bader_charge_e": 0.33, "bader_charges_e": {"Si1": 1.31, "H2": -0.62, "H3": -0.6, "Si4": 2.14, "H5": -0.64, "H6": -0.62, "H7": -0.63}, "work_function_eV": {"the_layer_alone": 6.47, "with_it": 6.15}, "wavenumbers_cm-1": "47 63 117 124 163 238 338 425 495 508 654 697 840 887 912 917 2091 2155 2161 2182 2201", "to_the_nearest_spectators_Å": ["H3–F(l) 2.52", "H2–F(l) 2.70", "Si4–F(l) 3.04"], "structure_Å": "Si1 0.00 0.00 1.52; H2 0.64 -1.36 1.42; H3 -1.46 -0.24 1.75; Si4 0.93 1.24 3.29; H5 1.19 0.24 4.37; H6 2.20 1.91 2.91; H7 -0.07 2.23 3.76; Si(s) 0.13 0.66 -0.79; F(l) -3.27 0.87 0.40; F(l) 3.01 -2.37 0.61; F(l) 0.36 3.36 1.19"}, "notes_on_the_results": {"doubts": ["SiH3SiH2*, with the layer, moves an atom of the slab by about 1.67 Å, so it doesn't simply lie on the face as that was cut."]}, "run_times": ["a search for a fragment's layers with the learned potential PET-MAD (113 atoms): 4,293 s on 16 vCPUs (AMD EPYC).", "anneals by molecular dynamics, and relaxations with a learned potential, and not DFT (102 atoms): 101 s on one shared H100.", "relaxations with a learned potential, and not DFT, 2 runs (102 to 109 atoms): 2 s each on one shared H100.", "rev-vdW-DF2 relaxation of a slab in our DFT code, 8 runs (102 to 109 atoms): 85 to 329 s each on 16 vCPUs (AMD EPYC, Intel Xeon).", "rev-vdW-DF2 single point on a slab in our DFT code, with a search for lower electronic states, 4 runs (102 to 109 atoms): 28 to 543 s each on 16 vCPUs (AMD EPYC, Intel Xeon).", "a search for a fragment's poses with the learned potential PET-MAD (91 atoms): 154 s on 16 vCPUs (AMD EPYC).", "a search for a fragment's poses among spectators with the learned potential PET-MAD (109 atoms): 1,134 s on 16 vCPUs (Intel Xeon).", "r²SCAN+rVV10 single point on a slab in our DFT code, with a search for lower electronic states, 2 runs (102 to 109 atoms): 119 to 134 s each on 16 vCPUs (AMD EPYC).", "optB88-vdW single point on a slab in our DFT code, with a search for lower electronic states, 2 runs (102 to 109 atoms): 49 to 92 s each on 16 vCPUs (Intel Xeon).", "RPBE single point on a slab in our DFT code, with a search for lower electronic states, 2 runs (102 to 109 atoms): 42 to 51 s each on 16 vCPUs (AMD EPYC, Intel Xeon).", "rev-vdW-DF2 force constants of an adsorbate by finite differences in our DFT code, 2 runs (109 atoms): 274 to 329 s each on 16 vCPUs (AMD EPYC, Intel Xeon)."]}